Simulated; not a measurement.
{"material": "amorphous SiO₂/largely crystalline HfO₂ with an oxide layer of 75% Gd and 25% Th", "family": "dipole layers between amorphous silica and largely crystalline hafnia", "design": {"dopant": "Gd", "codopant": "Th", "share": 25}, "added_cations_1e14_per_cm2": {"Gd": 5.44, "Th": 1.81}, "method": "Learned potentials made this structure. NEP89 quenched the two films, and PET-MAD relaxed them, and then, with every mass set to 25 u, melted the middle of the stack at 5000 K, held it at 3200 K for 4.5 ps, cooled it to 1400 K in 9 ps and then to 100 K, and relaxed it. r²SCAN in VASP at 420 eV (PAW, Γ point, dipole correction) then relaxed it for up to 12 steps, towards 0.12 eV/Å. Atoms tagged 0 stayed where the potentials put them, and those tagged 2 moved as one body. A threshold shift is the vacuum step of a blank, which is the same stack with a layer of HfO₂, less this stack's. The learned potential is poor for open 4f shells, so it melted Y in place of Gd, and only the DFT relaxation tells the two apart. There Gd is trivalent, with its 4f electrons held in the core, so their levels are left out of the gap. Our DFT code has no PAW file of Eu, Gd or Yb with 4f in the core, so VASP calculated these cells. The undoped ones are our DFT code's.", "check_against_measurements": "This method missed its check: for six elements, differences between mean shifts were 0.32 V off, where 0.25 was allowed and predicting no change gives 0.44. That supports a large change's direction, and not its size. The other quantities are unchecked. Measured with Gd alone, in other stacks: about −0.35 V from a cap of unknown dose, though +0.11 V without the gate's silicon overlayer (Caraveo-Frescas et al., Applied Physics Letters, 2012). No measured shift was compared for Th.", "limits": "There is no silicon channel, gate metal or fixed charge, and the layer was put at the interface by hand. The potentials have no explicit long-range electrostatics. PET-MAD's energies favour large dipoles more than r²SCAN's do, so it probably exaggerates differences between layers. The slab's free faces can set its gap. The melt's height is fixed by an assumed volume for each oxide, which the added thickness mostly repeats.", "note": "This is one small glass. Its step scatters from glass to glass by 0.6 to 1.2 V, depending on the layer, so only the mean of many is a prediction. A state's shares are of its weight inside VASP's PAW spheres, and another division would give other shares.", "zero_of_the_shifts": "The blank only adds HfO₂ to HfO₂, which should shift nothing, yet its vacuum step lies 0.26 ± 0.05 V from that of the stack with no layer, for an unknown cause. So the zero of these shifts is unsure by about that much, and those from the blank were mostly more negative than the measured ones.", "threshold_shift_of_all_cells_V": {"mean": -0.355, "standard_error": 0.073, "cells": 128, "mean_from_the_stack_with_no_layer": -0.09}, "r2SCAN": {"vacuum_step_hafnia_less_silica_eV": -0.811, "slab_gap_eV": 4.058, "highest_filled_state_shares": {"Si": 0.0, "O": 0.93, "Hf": 0.06, "Gd": 0.0, "Th": 0.01}, "lowest_empty_state_shares": {"Si": 0.0, "O": 0.13, "Hf": 0.86, "Gd": 0.0, "Th": 0.01}, "threshold_shift_V": -1.054, "largest_force_left_eV_per_angstrom": 0.318, "dopants": {"Gd": {"effective_coordination_number": 5.67, "oxygen_bond_angstrom": 2.306, "share_of_its_oxygens_on_Si": 0.58, "share_of_its_oxygens_on_Hf": 0.54}, "Th": {"effective_coordination_number": 6.4, "oxygen_bond_angstrom": 2.379, "share_of_its_oxygens_on_Si": 0.25, "share_of_its_oxygens_on_Hf": 0.75}}, "Si_O_Si_bridges": 41, "oxygens_on_one_Si": 14, "O_O_bonds": 0}, "structure_from_the_learned_potentials": {"cell_angstrom": [10.5, 10.5, 29.0], "elements": "Si O O O O Si O Si O O O O O O O O Si O O O O Si Si O Si Si Si Si O O O O O O O O O Si O O O Si Si O O O Si O Si Si Si Si O O Si O O O O O O O Si Si O O Si Si O Si O O O O O O O Hf O O O O O O Hf Hf Hf Hf Hf Hf Hf O O Hf Hf Hf Hf Hf Hf Hf Hf Hf Hf O O O O O Hf O O O Hf O O Hf O O O O O O O O O O O O O Hf O O Hf O O O O O Hf O O O O O O O O Gd Gd O Gd O O Gd Th O Gd O O Th O O O O Gd", "tags": "000001100110010111111111100010001000000110111110011101001001010011111110221112121112121112222121111112212212211121221112221222122211222211122112111111111111111111111", "positions_angstrom": [[9.438, 1.567, 7.179], [3.667, 6.087, 7.338], [10.252, 8.343, 5.558], [7.912, 2.169, 7.331], [0.241, 3.894, 8.46], [1.065, 9.136, 11.237], [6.199, 8.018, 11.41], [0.986, 3.529, 7.086], [6.335, 0.138, 7.093], [8.333, 4.136, 12.722], [4.63, 0.964, 11.185], [3.45, 8.221, 8.861], [4.907, 9.695, 5.201], [1.222, 2.35, 10.465], [9.073, 8.654, 8.057], [2.701, 4.112, 11.802], [1.242, 3.633, 11.46], [6.994, 10.465, 10.591], [0.338, 4.85, 10.791], [4.341, 10.053, 13.468], [2.556, 1.377, 12.856], [5.453, 6.604, 11.126], [7.43, 9.061, 11.29], [0.582, 8.169, 9.967], [9.87, 4.797, 9.488], [6.342, 1.71, 7.448], [2.511, 9.424, 8.271], [1.383, 8.343, 5.762], [0.85, 8.335, 12.602], [2.467, 2.821, 7.209], [5.47, 8.047, 7.142], [5.261, 2.635, 6.632], [6.731, 2.586, 11.352], [9.355, 0.16, 6.398], [1.267, 4.969, 6.412], [10.402, 2.577, 6.323], [9.43, 6.233, 8.798], [3.481, 10.419, 5.613], [10.253, 1.352, 8.573], [1.902, 0.019, 9.266], [5.181, 6.534, 9.5], [2.72, 5.62, 6.092], [9.766, 4.286, 13.532], [8.449, 4.156, 10.031], [5.912, 1.814, 9.014], [2.691, 9.533, 11.555], [8.17, 10.264, 14.159], [7.583, 8.795, 5.813], [6.082, 9.27, 6.278], [6.071, 1.314, 10.536], [3.578, 0.327, 12.248], [9.595, 7.799, 9.325], [2.229, 6.995, 5.328], [6.933, 0.736, 14.581], [9.071, 9.065, 6.469], [2.196, 9.582, 5.043], [0.374, 3.256, 12.834], [1.453, 8.596, 7.368], [3.56, 4.339, 5.425], [6.325, 5.217, 11.437], [3.37, 10.364, 7.253], [8.568, 8.209, 10.513], [4.518, 7.212, 8.15], [3.714, 2.834, 6.112], [5.502, 3.755, 14.792], [8.299, 8.992, 15.186], [10.148, 2.497, 17.472], [7.474, 4.04, 11.331], [9.522, 0.596, 14.114], [0.712, 0.987, 9.817], [3.942, 8.596, 15.627], [3.457, 1.497, 5.182], [0.292, 9.724, 21.931], [3.796, 1.95, 22.139], [0.046, 4.062, 17.754], [4.227, 5.07, 17.796], [2.258, 0.492, 19.835], [7.294, 0.478, 23.519], [5.373, 3.082, 20.311], [7.29, 9.724, 21.932], [6.956, 9.443, 17.584], [1.376, 9.666, 15.205], [2.079, 3.201, 20.41], [5.542, 6.885, 23.95], [7.605, 5.325, 19.947], [3.794, 0.476, 23.518], [2.23, 1.27, 17.939], [7.252, 9.292, 19.601], [2.189, 8.54, 16.775], [2.043, 8.315, 22.415], [9.043, 3.068, 22.435], [9.041, 4.442, 23.904], [2.044, 1.628, 23.955], [4.21, 3.468, 16.405], [5.543, 8.315, 22.415], [0.644, 7.154, 19.498], [7.796, 7.707, 16.774], [0.126, 10.337, 19.83], [5.238, 6.751, 18.305], [3.789, 4.285, 19.766], [3.825, 9.591, 19.722], [7.292, 5.735, 23.529], [3.792, 5.735, 23.529], [5.496, 8.368, 20.279], [9.042, 6.884, 23.95], [5.541, 9.689, 23.882], [7.232, 4.293, 18.407], [2.041, 4.442, 23.904], [5.544, 3.067, 22.436], [1.086, 7.021, 17.597], [5.459, 5.676, 19.993], [0.799, 9.675, 18.073], [0.292, 5.734, 23.528], [0.797, 1.901, 16.498], [3.791, 4.475, 21.95], [0.294, 0.478, 23.518], [5.88, 2.112, 16.883], [3.377, 1.606, 15.893], [10.37, 5.75, 13.744], [0.292, 4.476, 21.948], [5.542, 4.443, 23.903], [7.293, 4.477, 21.949], [1.93, 8.474, 20.343], [0.293, 1.953, 22.139], [9.046, 9.687, 23.883], [2.042, 6.884, 23.948], [0.251, 1.863, 18.9], [3.793, 7.198, 22.133], [0.292, 7.198, 22.131], [9.043, 8.314, 22.415], [7.391, 7.19, 18.82], [9.628, 5.817, 19.802], [2.045, 3.067, 22.435], [9.044, 1.627, 23.957], [7.292, 7.198, 22.132], [7.295, 1.953, 22.14], [5.654, 0.231, 19.522], [3.373, 2.828, 18.256], [0.329, 4.05, 19.852], [5.546, 1.627, 23.957], [2.044, 9.69, 23.883], [1.826, 5.556, 19.744], [9.423, 8.549, 20.131], [3.788, 9.723, 21.93], [3.487, 10.239, 17.68], [6.149, 6.8, 16.467], [7.985, 9.431, 12.756], [10.252, 7.978, 14.427], [7.44, 2.792, 15.37], [9.39, 6.736, 16.109], [4.003, 4.544, 13.359], [8.888, 3.374, 20.324], [8.63, 2.139, 17.168], [3.067, 8.193, 13.609], [7.01, 2.096, 19.047], [3.662, 7.946, 18.374], [0.723, 5.38, 15.997], [2.818, 4.368, 15.202], [9.52, 3.68, 15.017], [5.029, 0.007, 15.882], [4.294, 6.572, 12.312], [8.592, 0.404, 19.629], [0.176, 0.016, 11.034], [1.756, 7.172, 15.141], [1.069, 1.219, 14.424]]}, "structure_after_r2SCAN": {"cell_angstrom": [10.5, 10.5, 29.0], "elements": "Si O O O O Si O Si O O O O O O O O Si O O O O Si Si O Si Si Si Si O O O O O O O O O Si O O O Si Si O O O Si O Si Si Si Si O O Si O O O O O O O Si Si O O Si Si O Si O O O O O O O Hf O O O O O O Hf Hf Hf Hf Hf Hf Hf O O Hf Hf Hf Hf Hf Hf Hf Hf Hf Hf O O O O O Hf O O O Hf O O Hf O O O O O O O O O O O O O Hf O O Hf O O O O O Hf O O O O O O O O Gd Gd O Gd O O Gd Th O Gd O O Th O O O O Gd", "tags": "000001100110010111111111100010001000000110111110011101001001010011111110221112121112121112222121111112212212211121221112221222122211222211122112111111111111111111111", "positions_angstrom": [[9.438, 1.567, 7.179], [3.667, 6.087, 7.338], [10.252, 8.343, 5.558], [7.912, 2.169, 7.331], [0.241, 3.894, 8.46], [1.036, 9.058, 11.209], [6.193, 7.863, 11.343], [0.986, 3.529, 7.086], [6.335, 0.138, 7.093], [8.259, 4.068, 12.588], [4.672, 0.779, 11.081], [3.45, 8.221, 8.861], [4.907, 9.695, 5.201], [1.209, 2.322, 10.442], [9.073, 8.654, 8.057], [2.577, 4.088, 11.832], [1.139, 3.58, 11.46], [6.945, 10.292, 10.288], [0.24, 4.804, 10.803], [4.378, 9.87, 13.361], [2.709, 1.341, 12.773], [5.45, 6.445, 11.054], [7.353, 8.978, 11.17], [0.585, 8.155, 9.896], [9.827, 4.773, 9.465], [6.342, 1.71, 7.448], [2.511, 9.424, 8.271], [1.383, 8.343, 5.762], [0.824, 8.164, 12.509], [2.467, 2.821, 7.209], [5.47, 8.047, 7.142], [5.261, 2.635, 6.632], [6.803, 2.386, 11.266], [9.355, 0.16, 6.398], [1.267, 4.969, 6.412], [10.402, 2.577, 6.323], [9.43, 6.233, 8.798], [3.481, 10.419, 5.613], [10.253, 1.352, 8.573], [1.898, 0.018, 9.253], [5.184, 6.467, 9.432], [2.72, 5.62, 6.092], [9.627, 4.081, 13.469], [8.408, 4.071, 9.904], [5.856, 1.823, 8.977], [2.653, 9.464, 11.516], [8.133, 9.923, 14.113], [7.583, 8.795, 5.813], [6.082, 9.27, 6.278], [6.088, 1.174, 10.428], [3.63, 0.202, 12.17], [9.592, 7.782, 9.308], [2.229, 6.995, 5.328], [7.146, 0.57, 14.68], [9.071, 9.065, 6.469], [2.196, 9.582, 5.043], [0.242, 3.068, 12.759], [1.453, 8.596, 7.368], [3.56, 4.339, 5.425], [6.278, 5.033, 11.272], [3.37, 10.364, 7.253], [8.577, 8.158, 10.506], [4.518, 7.212, 8.15], [3.714, 2.834, 6.112], [5.313, 3.254, 14.787], [7.928, 8.484, 14.911], [10.138, 1.833, 17.342], [7.442, 3.889, 11.207], [9.72, -0.318, 14.154], [0.699, 0.957, 9.819], [4.129, 8.102, 15.424], [3.457, 1.497, 5.182], [0.32, 8.975, 21.688], [3.825, 1.201, 21.896], [-0.0, 3.412, 17.584], [4.177, 4.445, 17.686], [2.293, -0.214, 19.634], [7.323, -0.271, 23.277], [5.416, 2.365, 20.074], [7.319, 8.975, 21.69], [7.012, 8.846, 17.492], [1.671, 9.239, 15.063], [2.096, 2.488, 20.213], [5.571, 6.136, 23.708], [7.643, 4.542, 19.645], [3.823, -0.273, 23.276], [2.2, 0.545, 17.705], [7.354, 8.5, 19.458], [2.391, 7.938, 16.616], [2.072, 7.566, 22.173], [9.072, 2.319, 22.192], [9.07, 3.693, 23.662], [2.073, 0.879, 23.712], [4.007, 2.891, 16.299], [5.572, 7.566, 22.172], [0.657, 6.416, 19.324], [7.68, 7.193, 16.522], [0.217, 9.614, 19.618], [5.28, 6.08, 18.174], [3.793, 3.556, 19.571], [3.918, 8.965, 19.515], [7.321, 4.985, 23.287], [3.821, 4.986, 23.287], [5.534, 7.613, 20.044], [9.071, 6.135, 23.708], [5.57, 8.94, 23.64], [7.305, 3.579, 18.01], [2.07, 3.693, 23.661], [5.573, 2.318, 22.193], [1.26, 6.436, 17.47], [5.561, 4.926, 19.783], [0.916, 9.135, 17.782], [0.321, 4.985, 23.286], [0.762, 1.297, 16.33], [3.82, 3.726, 21.708], [0.322, -0.271, 23.276], [5.725, 1.532, 16.894], [3.278, 1.034, 15.73], [10.259, 5.526, 13.74], [0.321, 3.727, 21.706], [5.571, 3.694, 23.661], [7.322, 3.728, 21.706], [1.905, 7.778, 20.101], [0.322, 1.204, 21.897], [9.074, 8.938, 23.641], [2.07, 6.135, 23.706], [0.286, 1.184, 18.742], [3.822, 6.449, 21.891], [0.321, 6.449, 21.889], [9.072, 7.564, 22.173], [7.414, 6.496, 18.594], [9.631, 5.088, 19.597], [2.074, 2.318, 22.193], [9.073, 0.878, 23.714], [7.321, 6.448, 21.89], [7.324, 1.203, 21.898], [5.714, -0.497, 19.451], [3.237, 2.186, 18.092], [0.36, 3.335, 19.648], [5.575, 0.878, 23.715], [2.073, 8.94, 23.641], [1.832, 4.834, 19.564], [9.47, 7.813, 19.897], [3.817, 8.974, 21.688], [3.641, 9.673, 17.513], [6.139, 6.052, 16.325], [7.761, 9.536, 12.591], [10.31, 7.836, 14.432], [7.323, 2.739, 15.719], [9.459, 6.527, 16.125], [3.917, 4.35, 13.406], [8.879, 2.652, 20.072], [8.638, 1.413, 17.06], [3.089, 7.946, 13.453], [7.05, 1.27, 18.92], [3.754, 7.348, 18.164], [0.659, 4.953, 15.869], [2.646, 3.843, 15.159], [9.351, 3.417, 14.927], [5.124, -0.401, 15.686], [4.303, 6.374, 12.221], [8.669, -0.35, 19.473], [0.18, -0.03, 11.038], [1.859, 6.735, 14.978], [1.191, 0.766, 14.276]]}, "run_times": ["melt and quench of 2 cells with the learned potential PET-MAD, 64 runs (165 atoms): 2,091 to 6,829 s each on 4 vCPUs (AMD EPYC, Intel Xeon).", "r²SCAN relaxation in VASP, 128 runs (165 atoms): 1,042 to 4,880 s each on 16 vCPUs (AMD EPYC, Intel Xeon).", "HSE06 single point in VASP, 4 runs (165 atoms): 1,781 to 2,546 s each on 16 vCPUs (AMD EPYC)."]}